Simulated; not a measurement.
{"formula": "OsB2", "space_group": "Pmmn", "property": "relaxed structure and ground state", "method": {"name": "r²SCAN", "program": "dft", "spin_orbit_shift_from": {"band gap": "r²SCAN+SOC", "formation energy": "r²SCAN+SOC"}, "in_general": "The crystal is relaxed with density functional theory in a plane-wave PAW code, using r²SCAN, a meta-GGA functional, with spin. DFT starts from a learned potential's guess (PET-MAD or PET-OMat) where that lies near the starting structure, and from the starting structure too where the guess goes far. A few collinear magnetic orders are tried wherever a moment survives, and the relaxation keeps the starting symmetry unless such an order lowers it. All this is at 0 K, for perfectly ordered crystals, without zero-point energy, spin–orbit coupling, a Hubbard U or long-range dispersion forces."}, "structure": {"origin_choice": 2, "cell": {"a": 2.876, "b": 4.683, "c": 4.075}, "sites": [["Os", "2a", 0.25, 0.25, 0.1561], ["B", "4e", 0.25, 0.0557, 0.6388]], "relaxed_in": "r²SCAN", "starting_structure": "a measured one from the Crystallography Open Database", "before_relaxation": {"space_group": "Pmmn", "origin_choice": 2, "cell": {"a": 2.872, "b": 4.684, "c": 4.076}, "sites": [["Os", "2a", 0.25, 0.25, 0.1535], ["B", "4e", 0.25, 0.058, 0.632]]}}, "values": {"volume_Å3_per_atom": 9.15, "density_g_per_cm3": 12.82, "formation_energy_eV_per_atom": -0.232, "cohesive_energy_eV_per_atom": 7.07, "band_gap_eV": 0.0, "formation_energy_with_spin_orbit_eV_per_atom": -0.214, "band_gap_with_spin_orbit_eV": 0.0, "magnetic_order": "none"}, "measured": ["Measured at an unlisted temperature: a = 2.872 Å, b = 4.684 Å and c = 4.076 Å (Acta Chemica Scandinavica, 1963; COD 1510804). The relaxed volume is 0.1% larger. In the measured cell, the relaxed fractional coordinates put every atom within 0.03 Å of its measured place."], "notes_on_the_results": {"notes": ["Relaxed OsB₂: space group Pmmn, 6 atoms in the primitive cell, 9.15 Å³ per atom, 12.82 g/cm³", "Neighbours: Os has 8 B (2 at 2.17, 4 at 2.19 and 2 at 2.30 Å) and 6 Os (2 at 2.88 and 4 at 3.03 Å). B has 3 B (1 at 1.82 and 2 at 1.90 Å) and 4 Os (1 at 2.17, 2 at 2.19 and 1 at 2.30 Å).", "Formation energy: −0.232 eV per atom, from hcp Os (space group P6_3/mmc) and α-rhombohedral B (space group R-3m).", "Magnetism: no moments. No lower state came from starting with parallel spins.", "Band gap (r²SCAN): none, so it is a metal. The density of states at the Fermi level, averaged over about 0.1 eV, is 0.18 per eV per atom.", "In r²SCAN it is a metal with spin–orbit coupling and without it. The coupling hardly changes the density of states at the Fermi level.", "In r²SCAN the coupling raises the formation energy by 0.018 eV per atom, to −0.214."]}, "run_times": {"this_calculation": ["r²SCAN single point, 5 runs (6 atoms): from 5 s (160 k-points, spin-polarised) to 9 s (1,584 k-points) on 4 vCPUs (AMD EPYC), summing to 35 s.", "r²SCAN relaxation (6 atoms, 672 k-points, 7 steps): 12 s on 4 vCPUs (AMD EPYC).", "r²SCAN relaxation (6 atoms, 1,584 k-points, 4 steps): 7 s on 16 vCPUs (AMD EPYC).", "r²SCAN single point with band energies (6 atoms, 756 k-points, bands at 584 k-points): 10 s on 4 vCPUs (AMD EPYC).", "r²SCAN single point with density of states (6 atoms, 378 k-points, 3,024-point k-mesh for the density of states): 8 s on 4 vCPUs (AMD EPYC).", "r²SCAN+SOC single point with density of states (6 atoms, 378 k-points, 3,024-point k-mesh for the density of states): 13 s on 16 vCPUs (AMD EPYC).", "Together these used 9.7 vCPU-minutes."]}}